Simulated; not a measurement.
{"material": "amorphous ZrO₂", "defect": "Co in place of Zr", "method": "These results are calculated by density functional theory, in the hybrid HSE06 unless a key names another functional. The film is modelled by 6 periodic cells, with no surface, which were chosen from 12 for a low energy and a wide gap. First the learned potential PET-MAD-S 1.6 quenched them from the melt at about 70 K/ps, with springs to keep hot anions from pairing. r²SCAN then aged each by keeping whichever of over 100 local disturbances lowered it, and r²SCAN+rVV10 relaxed it to zero stress. Plain r²SCAN then relaxed its atoms once more. Each site is a random Zr atom of a cell. The film only relaxes about the defect, and isn't melted or annealed with it, so an impurity that was there during growth may be bonded otherwise. Our plane-wave PAW DFT code relaxed each charge at fixed volume and spin, first in r²SCAN (500 eV) from distorted starts and from the neighbouring charges' structures, and then in HSE06 (450 eV) from the best of those, at Γ. Spin–orbit coupling and zero-point motion are left out. Charged cells have Kumagai and Oba's correction, and vertical levels that of Gake et al., both in our own code, with the film's dielectric constants from perturbation theory in r²SCAN, at Γ in one to three of its cells.", "known_error": "In our tests, mostly on vacancies, H and main-group guests in oxides and nitrides, a site's thermodynamic level in HSE06 moved by 0.05 eV in VASP at the same structures (root mean square), by 0.2 in a cell four times as large, and by 0.2 with 60% more starts, which moved a mean of six sites by 0.1. Most hardly moved, and a few by 1 eV or more. Those starts moved HSE06's vertical levels by 0.4 eV, and formation energies in both HSE06 and r²SCAN by 0.2, apart from two sites in Si₃N₄. Where we compared them, HSE06's gaps of such cells lay from about 1.5 eV under measured ones (SiO₂ and AlN) to about 1 over (Nb₂O₅), so whether a level near an edge is in a real film's gap isn't settled.", "check_against_measurements": "In HSE06, eleven vertical levels in amorphous oxides were 0.9 eV from measured absorption, photoemission and detrapping energies (root mean square), which misses our bar of 0.6, though an absorption also has the attraction that these leave out. The error in a change was 1.2 eV, against 2.1 for predicting none. HSE06's thermodynamic levels in two silicate glasses failed against redox potentials in melts: under 80% of pairs were in order, and changes were worse than predicting none. A melt compensates each charge and these cells don't, and the errors follow the defect's charge, by about 1 eV for each unit.", "definitions": "A level is the Fermi level at which two relaxed charges are equal in energy, whatever barrier lies between them. A vertical level keeps the atoms of its first charge, and has no attraction between electron and hole. Each method's edges are its own highest filled and lowest empty levels of the same cell with nothing added. They can be tail states, and they and the film's own traps can lie on the miscoordinated atoms that a fast quench leaves. U is the level at which a charge gains an electron less that at which it loses one. It is given only at sites where every carrier is on or beside the defect, and the spin on the Co changes in both steps with no bond between anions made or broken, so its mean needn't be the difference of the mean levels. A carrier counts as spread if under about half of it lies in a sphere of 15 atoms' volume. So small a cell can't hold a shallow, hydrogen-like state. A state with no unpaired electron is spin-restricted. Each method has its own state of each charge, which is the lowest that it found, except that one with a spread carrier has to be 0.7 eV lower to count, and one with a carrier trapped elsewhere 0.5 eV. Charges that weren't tried can be lower, as the film itself can trap further carriers. A bond is any contact within 0.45 Å of the covalent radii's sum that no third atom bridges at over 80°. Formation energies have the Fermi level at the method's own valence edge, and exchange atoms with fcc Co and ω-Zr. They leave out what the glass itself gained, where undoing the defect shows a gain. If the Co held all the change, its formal valence would be the charge plus 4. An atom's spin or share is that in its Voronoi cell.", "charges_tried": ["+1", "0", "−1", "−2", "−3"], "site": "3 of 6", "place_angstrom": [4.13, 0.97, 7.46], "bonds_of_the_Zr_that_was_there_in_r2scan": "O at 1.97, O at 1.99, O at 2.04, O at 2.12, O at 2.21, O at 2.57 Å", "the_host_cells_atoms_by_number_of_bonds_in_r2scan": {"O": {"2": 2, "3": 44, "4": 26}, "Zr": {"5": 1, "6": 14, "7": 17, "8": 4}}, "structure_before_relaxing_made_from_the_r2scan_host": {"lattice_angstrom": [[10.934, -0.122, 0.162], [-0.114, 11.28, 0.072], [0.161, 0.07, 10.862]], "positions_angstrom": {"O1": [3.13, 9.31, 3.2], "O2": [2.6, 5.38, 9.8], "O3": [5.47, 4.79, 5.38], "O4": [10.8, 6.61, 10.31], "O5": [4.55, 7.03, 3.26], "O6": [2.62, 10.76, 8.12], "O7": [4.6, 0.75, 9.43], "O8": [3.43, 4.46, 2.07], "O9": [6.38, 7.21, 7.99], "O10": [10.29, 1.44, 11.53], "O11": [7.09, 6.42, 3.68], "O12": [6.81, 1.28, 4.74], "O13": [9.45, -0.11, 6.65], "O14": [0.7, 9.49, 3.93], "O15": [7.52, 9.7, 7.96], "O16": [8.4, 7.69, 9.93], "O17": [2.09, 2.19, 8.44], "O18": [2.09, 0.56, 2.9], "O19": [9.95, 2.79, 7.47], "O20": [8.09, 10.7, 4.19], "O21": [4.83, 9.09, 8.9], "O22": [7.8, 10.85, 10.19], "O23": [1.36, 7.56, 6.01], "O24": [4.35, 2.72, 0.36], "O25": [3.5, 4.63, 7.32], "O26": [9.49, 7.07, 3.08], "O27": [10.01, 9.75, 10.71], "O28": [7.24, 2.45, 10.12], "O29": [2.85, 8.97, 0.73], "O30": [9.56, 6.37, 6.43], "O31": [8.59, 5.69, 1.14], "O32": [11.3, 3.45, 9.98], "O33": [6.01, 9.33, 2.89], "O34": [0.92, 5.54, 1.14], "O35": [10.4, 11.09, 2.65], "O36": [4.42, 11.37, 4.52], "O37": [10.81, 5.21, 4.39], "O38": [1.76, 3.09, 3.58], "O39": [4.76, 0.81, 1.92], "O40": [8.69, 3.93, 5.16], "O41": [4.44, 7.04, 6.27], "O42": [0.84, 10.7, 6.16], "O43": [-0.87, 3.77, 2.12], "O44": [10.79, 1.36, 4.8], "O45": [3.03, 5.32, 4.55], "O46": [4.48, 3.01, 3.83], "O47": [6.97, 3.86, 3.37], "O48": [7.43, 1.69, 7.17], "O49": [7.08, 4.29, 7.31], "O50": [3.61, 6.7, 0.73], "O51": [1.58, 7.08, 3.39], "O52": [0.49, 8.33, 1.2], "O53": [8.52, -2.15, 1.88], "O54": [2.6, 1.38, 5.91], "O55": [9.32, 8.7, 5.12], "O56": [7.27, 0.68, 1.59], "O57": [3.28, 9.25, 5.98], "O58": [-0.09, 0.63, 8.6], "O59": [2.0, -0.06, 10.96], "O60": [5.85, 5.12, 1.22], "O61": [8.75, 4.98, 9.45], "O62": [4.89, 2.57, 6.55], "O63": [2.16, 8.43, 9.18], "O64": [5.61, 5.13, 9.49], "O65": [1.75, 2.48, 11.95], "O66": [5.15, 10.12, 0.27], "O67": [11.18, 5.35, 8.0], "O68": [6.61, 9.12, 5.47], "O69": [5.36, 10.92, 7.0], "O70": [6.27, 7.72, 11.27], "O71": [10.48, 8.63, 8.12], "O72": [1.26, 3.57, 6.27], "Zr73": [6.75, 3.14, 5.47], "Zr74": [9.7, 6.71, 8.46], "Zr75": [10.09, 10.6, 4.74], "Zr76": [8.11, 3.04, 8.47], "Zr77": [9.52, 7.8, 0.93], "Zr78": [0.22, 1.96, 2.57], "Zr79": [1.01, 1.56, 10.16], "Zr80": [1.61, 5.07, 3.0], "Zr81": [6.15, 0.06, 3.25], "Zr82": [8.96, -0.27, 1.03], "Zr83": [0.53, 1.47, 6.7], "Zr84": [10.26, 4.59, 0.39], "Zr85": [1.49, 9.95, 1.99], "Zr86": [1.77, 4.26, 8.33], "Zr87": [3.31, 3.48, 5.48], "Zr88": [4.24, 4.82, 10.97], "Zr89": [5.41, 5.53, 7.36], "Zr90": [6.99, 5.89, -0.26], "Zr91": [7.69, 8.39, 3.82], "Zr92": [8.64, 5.02, 3.35], "Zr93": [3.44, 10.21, 9.93], "Zr94": [5.26, 5.06, 3.3], "Zr95": [5.36, 8.72, 6.94], "Zr96": [4.59, 8.38, 1.72], "Zr97": [3.38, 2.28, 2.22], "Zr98": [1.96, 7.23, 10.82], "Zr99": [10.34, 4.45, 6.24], "Zr100": [7.32, 11.15, 6.26], "Zr101": [2.62, 10.86, 4.73], "Zr102": [10.79, 7.36, 4.73], "Zr103": [9.37, 10.25, 8.75], "Zr104": [3.12, 7.51, 4.69], "Zr105": [1.57, 9.12, 7.35], "Zr106": [6.62, 9.15, 9.83], "Zr107": [5.93, 1.19, 10.98], "Co108": [4.13, 0.97, 7.46]}}, "gap_in_hse06_ev": 5.15, "gap_in_r2scan_ev": 3.99, "levels": [{"charges": "+1/0", "above_valence_edge_in_hse06_ev": 1.21, "below_conduction_edge_in_hse06_ev": 3.94, "above_valence_edge_in_r2scan_ev": 0.58}, {"charges": "0/−1", "above_valence_edge_in_hse06_ev": 1.43, "below_conduction_edge_in_hse06_ev": 3.71, "above_valence_edge_in_r2scan_ev": 1.05, "notes_on_hse06": ["Here the spin changes on the atoms beside the Co, and hardly on the Co itself."]}, {"charges": "−1/−2", "above_valence_edge_in_hse06_ev": 2.39, "below_conduction_edge_in_hse06_ev": 2.76, "above_valence_edge_in_r2scan_ev": 2.05}, {"charges": "−2/−3", "above_valence_edge_in_hse06_ev": 5.29, "below_conduction_edge_in_hse06_ev": -0.15, "above_valence_edge_in_r2scan_ev": 4.1, "notes_on_hse06": ["Here it lies above the conduction edge, so charge −3 is at best metastable."]}], "vertical_levels": [{"from_charge": "+1", "to_charge": "0", "above_valence_edge_in_hse06_ev": 3.3, "below_conduction_edge_in_hse06_ev": 1.85}, {"from_charge": "0", "to_charge": "+1", "above_valence_edge_in_hse06_ev": -0.23, "below_conduction_edge_in_hse06_ev": 5.38, "notes_on_hse06": ["Here it lies within the valence band."]}, {"from_charge": "0", "to_charge": "−1", "above_valence_edge_in_hse06_ev": 2.9, "below_conduction_edge_in_hse06_ev": 2.25}, {"from_charge": "−1", "to_charge": "0", "above_valence_edge_in_hse06_ev": 0.28, "below_conduction_edge_in_hse06_ev": 4.86}, {"from_charge": "−1", "to_charge": "−2", "above_valence_edge_in_hse06_ev": 3.5, "below_conduction_edge_in_hse06_ev": 1.65}, {"from_charge": "−2", "to_charge": "−1", "above_valence_edge_in_hse06_ev": 1.37, "below_conduction_edge_in_hse06_ev": 3.78}, {"from_charge": "−3", "to_charge": "−2", "above_valence_edge_in_hse06_ev": 4.08, "below_conduction_edge_in_hse06_ev": 1.07}], "u_by_charge_in_hse06_ev": {"−2": 2.91}, "states_in_hse06": [{"charge": "+1", "unpaired_electrons": 0, "carriers": "on or beside the defect", "lowest_of_the_charges_tried_at_fermi_levels": "below 1.21 eV", "formation_energy_in_r2scan_ev": 8.1, "correction_included_in_hse06_ev": -0.07, "bonds_of_the_added_Co": "O at 1.92, O at 1.93, O at 1.93, O at 2.00, O at 2.04, O at 2.16 Å", "new_bonds_between_anions": ["O36–O69 at 1.44 Å"], "other_minima": [{"uncorrected_energy_over_this_in_hse06_ev": 0.28, "unpaired_electrons": 4}, {"uncorrected_energy_over_this_in_hse06_ev": 0.34, "unpaired_electrons": 2}, {"uncorrected_energy_over_this_in_hse06_ev": 0.54, "unpaired_electrons": 2}], "unpaired_electrons_tried_in_either_method": [0, 2, 4], "starts": {"HSE06": 9, "r²SCAN": 23}, "largest_force_ev_per_angstrom": 0.01, "relaxed_positions_of_atoms_that_moved_over_0.15_angstrom": {"O7": [4.6, 0.76, 9.23], "O15": [7.4, 9.87, 7.88], "O21": [4.83, 9.26, 8.73], "O28": [7.2, 2.32, 10.03], "O36": [4.6, 11.13, 5.08], "O62": [4.76, 2.5, 6.69], "O69": [4.94, 11.16, 6.48], "Zr107": [5.8, 1.19, 10.87], "Co108": [3.75, 1.05, 7.44]}}, {"charge": "0", "unpaired_electrons": 5, "carriers": "on or beside the defect", "lowest_of_the_charges_tried_at_fermi_levels": "above 1.21 eV and below 1.43 eV", "formation_energy_in_r2scan_ev": 8.68, "bonds_of_the_added_Co": "O at 1.79, O at 1.97, O at 1.99, O at 2.00, O at 2.24 Å", "atoms_with_most_spin": [{"atom": "Co108", "spin": 3.16}, {"atom": "O69", "spin": 0.85, "from_the_added_atom_angstrom": 2.0, "bonds": "Co at 1.99, Zr at 2.22, Zr at 2.29 Å"}, {"atom": "O62", "spin": 0.38, "from_the_added_atom_angstrom": 1.8, "bonds": "Co at 1.79, Zr at 2.12, Zr at 2.39 Å"}, {"atom": "O36", "spin": 0.19, "from_the_added_atom_angstrom": 3.2, "bonds": "Zr at 1.91, Zr at 2.05 Å"}], "other_minima": [{"uncorrected_energy_over_this_in_hse06_ev": 0.32, "unpaired_electrons": 3}, {"uncorrected_energy_over_this_in_hse06_ev": 0.95, "unpaired_electrons": 1}, {"uncorrected_energy_over_this_in_hse06_ev": 2.59, "unpaired_electrons": 5, "carriers": "some trapped elsewhere in the film"}], "unpaired_electrons_tried_in_either_method": [1, 3, 5], "starts": {"HSE06": 4, "r²SCAN": 16}, "largest_force_ev_per_angstrom": 0.016, "relaxed_positions_of_atoms_that_moved_over_0.15_angstrom": {"O3": [5.4, 4.66, 5.44], "O17": [1.94, 2.19, 8.4], "O36": [4.57, 11.18, 4.66], "O62": [4.81, 2.39, 6.65], "O69": [5.24, 10.98, 6.86]}}, {"charge": "−1", "unpaired_electrons": 4, "carriers": "on or beside the defect", "lowest_of_the_charges_tried_at_fermi_levels": "above 1.43 eV and below 2.39 eV", "formation_energy_in_r2scan_ev": 9.73, "correction_included_in_hse06_ev": 0.18, "bonds_of_the_added_Co": "O at 1.81, O at 1.91, O at 1.93, O at 2.02 Å", "atoms_with_most_spin": [{"atom": "Co108", "spin": 3.18}, {"atom": "O62", "spin": 0.29, "from_the_added_atom_angstrom": 1.8, "bonds": "Co at 1.81, Zr at 2.10, Zr at 2.31 Å"}, {"atom": "O69", "spin": 0.15, "from_the_added_atom_angstrom": 1.9, "bonds": "Co at 1.91, Zr at 2.03, Zr at 2.14 Å"}, {"atom": "O7", "spin": 0.14, "from_the_added_atom_angstrom": 1.9, "bonds": "Co at 1.93, Zr at 2.05, Zr at 2.11 Å"}], "other_minima": [{"uncorrected_energy_over_this_in_hse06_ev": 0.5, "unpaired_electrons": 2}], "unpaired_electrons_tried_in_either_method": [0, 2, 4], "starts": {"HSE06": 2, "r²SCAN": 13}, "largest_force_ev_per_angstrom": 0.026, "relaxed_positions_of_atoms_that_moved_over_0.15_angstrom": {"O17": [1.9, 2.21, 8.4], "O62": [4.84, 2.35, 6.57]}}, {"charge": "−2", "unpaired_electrons": 3, "carriers": "on or beside the defect", "lowest_of_the_charges_tried_at_fermi_levels": "above 2.39 eV", "formation_energy_in_r2scan_ev": 11.78, "correction_included_in_hse06_ev": 0.51, "bonds_of_the_added_Co": "O at 1.96, O at 1.98, O at 2.04, O at 2.16, O at 2.37 Å", "atoms_with_most_spin": [{"atom": "Co108", "spin": 2.75}], "unpaired_electrons_tried_in_either_method": [1, 3], "starts": {"HSE06": 1, "r²SCAN": 12}, "largest_force_ev_per_angstrom": 0.031, "relaxed_positions_of_atoms_that_moved_over_0.15_angstrom": {"O17": [1.89, 2.21, 8.4]}}, {"charge": "−3", "unpaired_electrons": 2, "carriers": "on or beside the defect", "formation_energy_in_r2scan_ev": 15.88, "correction_included_in_hse06_ev": 0.99, "bonds_of_the_added_Co": "O at 2.06, O at 2.11, O at 2.11, O at 2.12 Å", "atoms_with_most_spin": [{"atom": "Co108", "spin": 2.13}, {"atom": "Zr101", "spin": -0.15, "from_the_added_atom_angstrom": 2.8, "bonds": "O at 1.87, O at 2.10, O at 2.12, O at 2.21, O at 2.35, O at 2.38, O at 2.71 Å"}], "other_minima": [{"uncorrected_energy_over_this_in_hse06_ev": -0.21, "unpaired_electrons": 4, "carriers": "some trapped elsewhere in the film"}], "unpaired_electrons_tried_in_either_method": [0, 2, 4], "starts": {"HSE06": 2, "r²SCAN": 13}, "largest_force_ev_per_angstrom": 0.011, "relaxed_positions_of_atoms_that_moved_over_0.15_angstrom": {"O17": [1.87, 2.2, 8.38], "O36": [4.5, 11.36, 4.36], "O54": [2.49, 1.48, 5.76], "O62": [4.92, 2.5, 6.4], "O63": [2.14, 8.29, 9.12], "O68": [6.67, 8.94, 5.49], "Zr101": [2.75, 10.94, 4.85], "Co108": [3.93, 0.79, 7.14]}}]}